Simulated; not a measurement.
{"formula": "Cs2Sn2O3", "space_group": "I2_13", "property": "relaxed structure and formation energy", "method": {"name": "r²SCAN+rVV10", "program": "dft"}, "notes": ["A learned potential took the relaxation's first steps, and DFT finished it. No distortion of lower symmetry was looked for, except any that an order of spins or orbitals brings, so the crystal may be unstable against one.", "The values with spin–orbit coupling rest on a further run, with no atom moved. All the others leave it out.", "The hull is built from a list of measured and predicted phases of these elements, in the same method. Most of those were relaxed by a learned potential and then loosely by DFT, which in a few left the potential's cell as it was.", "The formation energy is relative to bcc Cs, grey Sn and O₂ molecules.", "The gap in r²SCAN+rVV10 is typically 20 to 30% too narrow, by our tests."], "values": {"formation_energy_eV_per_atom": -1.626, "energy_above_hull_meV_per_atom": 0, "cohesive_energy_eV_per_atom": 4.06, "band_gap_eV": 1.69, "gap_is_direct": false, "least_direct_gap_eV": 1.71, "density_g_per_cm3": 5.18, "volume_Å3_per_atom": 25.26, "magnetic_order": "none", "formation_energy_with_spin_orbit_eV_per_atom": -1.621, "band_gap_with_spin_orbit_eV": 1.6, "least_direct_gap_with_spin_orbit_eV": 1.6, "dimensions_of_bonding": 3, "is_polar": false, "nearest_neighbours_Å": {"Sn–O": 2.05, "Cs–O": 3.16}, "neighbours": {"Cs": "6 O (3 at 3.16 and 3 at 3.22 Å)", "Sn": "3 O at 2.05 Å [SnO₃ trigonal pyramid]", "O": "2 Sn at 2.05 Å (175° apart) and 4 Cs (2 at 3.16 and 2 at 3.22 Å)"}, "shortest_distances_of_other_pairs_Å": {"Cs–Sn": 3.63}, "lowest_mixture_of_other_formulas": [{"formula": "Cs2SnO3", "space_group": "Cmcm", "share_of_atoms": 0.786, "formation_energy_eV_per_atom": -1.835, "structure_is_from": "the Materials Project"}, {"formula": "Cs4Sn23", "space_group": "Pm-3n", "share_of_atoms": 0.161, "formation_energy_eV_per_atom": -0.206, "structure_is_from": "the Materials Project"}, {"formula": "SnO2", "space_group": "P4_2/mnm", "share_of_atoms": 0.054, "formation_energy_eV_per_atom": -1.953, "structure_is_from": "the Materials Project"}], "energy_above_that_mixture_meV_per_atom": -47}, "measured": ["Measured on Cs2Sn2O3 (orthorhombic, Pnma): density 4.84 g/cm³.", "Measured on Cs2Sn2O3 (Pnma): volume 26.63 Å³/atom (diffraction)."], "structure": {"cell": {"a": 8.91}, "sites": [["Cs", "8a", 0.2559, 0.2559, 0.2559], ["Sn", "8a", 0.021, 0.021, 0.021], ["O", "12b", 0.0111, 0, 0.25]], "relaxed_in": "r²SCAN+rVV10", "before_relaxation": {"source": "a calculated one from the Alexandria database", "space_group": "I2_13", "cell": {"a": 9.158}, "sites": [["Cs", "8a", 0.2554, 0.2554, 0.2554], ["Sn", "8a", 0.0234, 0.0234, 0.0234], ["O", "12b", 0.0104, 0, 0.25]]}}, "notes_on_the_results": {"notes": ["Through its 3 O, Sn shares corners with 3 Sn (Sn–O–Sn 175°). That count leaves out Cs.", "Another structure of this formula, a measured one (COD 1534315) in space group Pnma, lies 4 meV per atom below the crystal, which counts as a tie, and its volume is about 4% larger.", "The relaxed crystal is itself among the listed phases, one built by analogy with a form of Cs₂Pb₂O₃.", "No moments survive from a start with parallel spins.", "The band gap is indirect, from H to a point near k = (0.89, 0, 0). At their nearest, the two edges' k-points lie 0.08 Å⁻¹ apart. The least direct gap lies at a point near k = (0.97, 0.01, 0). Here k is in the reciprocal axes of the conventional cell."], "on_the_method": {"known_error": "On compounds with a large volume per atom in our tests, it missed measured formation enthalpies by 0.06 eV per atom and volumes by 1.7% on average. Its competing phases and elements may have used any of our builds. Put on one zero, their energies agreed within 0.13 meV per atom in nine of ten, but about one magnetic run in fifty ended in another state."}}, "run_times": {"relaxation_and_ground_state": ["The learned potential PET-MAD, first guess at the structure, which DFT may not use (14 atoms): 9 s on 4 vCPUs (AMD EPYC).", "r²SCAN+rVV10 single point, 3 runs (14 atoms): from 10 s (3×3×3 k-mesh) to 20 s (5×5×5 k-mesh) on 4 vCPUs (Intel Xeon), summing to 44 s.", "r²SCAN+rVV10 relaxation (14 atoms, 3×3×3 k-mesh, 5 steps): 28 s on 4 vCPUs (Intel Xeon).", "r²SCAN+rVV10 single point with band energies, 3 runs (14 atoms, 3×3×3 k-mesh): from 13 s (bands at 2 k-points) to 25 s (bands at 19 k-points) on 4 vCPUs (Intel Xeon), summing to 60 s.", "r²SCAN+rVV10+SOC single point with band energies (14 atoms, 3×3×3 k-mesh, bands at 9 k-points): 16 s on 16 vCPUs (Intel Xeon).", "Together these used 14 vCPU-minutes."]}}